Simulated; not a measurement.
{"formula": "CeAu4Zn2", "space_group": "I4/mmm", "property": "relaxed structure and formation energy", "method": {"name": "r²SCAN", "program": "dft", "known_error": "On alloys and other crystals with few anions or none in our tests, it missed measured formation enthalpies by 0.05 eV per atom and volumes by 1.5% on average."}, "notes": ["A learned potential took the relaxation's first steps, and DFT finished it. No distortion of lower symmetry was looked for, except any that an order of spins or orbitals brings, so the crystal may be unstable against one.", "The hull is built from a list of measured and predicted phases of these elements, in the same method. Most of those were relaxed by a learned potential and then loosely by DFT, which in a few left the potential's cell as it was.", "In our tests the cohesive energies of 22 transition metals missed by 0.4 eV per atom on average, and a compound carries its elements' errors in proportion.", "The states at the Fermi level are averaged over about 0.1 eV.", "The formation energy is relative to fcc Ce, fcc Au and hcp Zn.", "Our list of phases has no other structure of this formula, so none was compared.", "r²SCAN leaves the 4f electron of trivalent Ce at the Fermi level, which can make an insulator a metal. A partly filled 4f shell has several states in r²SCAN, and a calculation can end in one that is up to 0.1 eV per atom above the lowest.", "r²SCAN can give a metal moments that are too large, or that the real one lacks, and can choose the wrong order.", "The moment on Ce is the spin alone, without the orbital moment, which opposes the spin and is usually larger."], "values": {"formation_energy_eV_per_atom": -0.54, "energy_above_hull_meV_per_atom": 0, "cohesive_energy_eV_per_atom": 3.48, "band_gap_eV": 0.0, "states_at_fermi_level_per_eV_per_atom": 0.5, "unenhanced_sommerfeld_coefficient_mJ_per_K2_per_mol_of_atoms": 1.18, "density_g_per_cm3": 13.4, "volume_Å3_per_atom": 18.74, "magnetic_order": "antiferromagnetic", "kind_of_order_is_decided_in_this_method": true, "net_moment_μB_per_formula_unit": 0.0, "dimensions_of_bonding": 3, "is_polar": false, "nearest_neighbours_Å": {"Zn–Zn": 2.67, "Au–Au": 2.78, "Ce–Au": 2.99}, "neighbours": {"Ce": "12 Au (4 at 2.99 and 8 at 3.32 Å)", "Au": "4 Au (2 at 2.78 and 2 at 2.86 Å), 4 Zn at 2.86 Å and 3 Ce (1 at 2.99 and 2 at 3.32 Å)", "Zn": "2 Zn at 2.67 Å and 8 Au at 2.86 Å"}, "shortest_distances_of_other_pairs_Å": {"Ce–Zn": 3.75}, "lowest_mixture_of_other_formulas": [{"formula": "Ce2Au6Zn3", "space_group": "R-3c", "share_of_atoms": 0.629, "formation_energy_eV_per_atom": -0.615, "structure_is_by_analogy": true}, {"formula": "CeAu8Zn4", "space_group": "I4/mmm", "share_of_atoms": 0.371, "formation_energy_eV_per_atom": -0.379, "structure_is_from": "Alexandria"}], "energy_above_that_mixture_meV_per_atom": -12}, "structure": {"cell": {"a": 7.007, "c": 5.343}, "sites": [["Ce", "2a", 0, 0, 0], ["Au", "8h", 0.3017, 0.3017, 0], ["Zn", "4d", 0, 0.5, 0.25]], "relaxed_in": "r²SCAN", "before_relaxation": {"source": "a calculated one from the Materials Project", "space_group": "I4/mmm", "cell": {"a": 7.011, "c": 5.345}, "sites": [["Ce", "2a", 0, 0, 0], ["Au", "8h", 0.3016, 0.3016, 0], ["Zn", "4d", 0, 0.5, 0.25]]}}, "notes_on_the_results": {"notes": ["The relaxed crystal is itself among the listed phases, one from the Materials Project, and the Materials Project or the COD lists a sample in its space group.", "Its bands and formation energy have no values with spin–orbit coupling, since the further runs for that didn't find the crystal's magnetic state again. Those runs have no gap, with the coupling or without it."]}, "run_times": {"relaxation_and_ground_state": ["r²SCAN single point, 7 runs: from 20 s (7 atoms, 96 k-points, spin-polarised) to 4.8 min (7 atoms, 384 k-points, spin-polarised, light settings) on 4 vCPUs (AMD EPYC), summing to 17 min.", "r²SCAN single point, 7 runs (spin-polarised): from 23 s (14 atoms, 160 k-points, light settings) to 2.1 min (14 atoms, 350 k-points) on 16 vCPUs (AMD EPYC), summing to 7.0 min.", "r²SCAN relaxation, 3 runs (spin-polarised): from 62 s to 2.5 min (both of those: 14 atoms, 144 k-points, 4 steps) on 16 vCPUs (AMD EPYC), summing to 4.8 min.", "r²SCAN single point with band energies (14 atoms, 350 k-points, bands at 90 k-points, spin-polarised): 54 s on 16 vCPUs (AMD EPYC).", "r²SCAN single point with density of states (14 atoms, 64 k-points, 512-point k-mesh for the density of states, spin-polarised): 34 s on 16 vCPUs (AMD EPYC).", "r²SCAN+SOC single point with density of states (14 atoms, 64 k-points, 512-point k-mesh for the density of states): 6.2 min on 16 vCPUs (AMD EPYC).", "Together these used 6.3 vCPU-hours."]}}